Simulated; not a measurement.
{"formula": "Mn3Pd2Au6", "space_group": "C2/m", "property": "magnetic ground state among collinear orders", "method": {"name": "r²SCAN", "program": "dft", "known_error": "On metals of V to Ni other than oxides and halides in our tests, it told rightly whether a magnet has a net moment or is an antiferromagnet in 82 of 96, made strong magnets' net moments 14% too large on average, and gave moments to 13 of 22 that have no magnetic order. Its competing phases and elements may have used any of our builds. Put on one zero, their energies agreed within 0.13 meV per atom in nine of ten, but about one magnetic run in fifty ended in another state."}, "notes": ["The moments are spins alone, and a site's is that within a sphere whose radius is about 0.4 of its atom's shortest bond.", "A label such as Mn1 counts that element's sites, in the structure's order.", "The values with spin–orbit coupling rest on a further run, with no atom moved and the spins started along c. All the others leave it out.", "The polarisation is averaged over about 0.1 eV.", "Moments that are too large can reverse the polarisation's sign, as they do in iron.", "In our tests r²SCAN made most magnetic metals' net moments too large, a few by over half. A weak moment can be several times too large, and even a large one may not be real."], "caution": "Some of these results are doubtful; see the notes after them.", "structure": {"cell": {"a": 12.208, "b": 4.753, "c": 7.32, "beta": 116.9}, "sites": [["Mn", "2a", 0, 0, 0], ["Mn", "4i", 0.3295, 0, 0.6756], ["Pd", "4i", 0.1728, 0, 0.8485], ["Au", "4i", 0.0812, 0, 0.4174], ["Au", "4i", 0.2627, 0, 0.2743], ["Au", "4i", 0.4278, 0, 0.1065]], "relaxed_in": "r²SCAN", "starting_structure": "a calculated one from the Alexandria database"}, "values": {"magnetic_order": "ferromagnetic", "kind_of_order_is_decided_in_this_method": true, "net_moment_μB_per_formula_unit": 13.37, "magnetisation_T": 0.82, "site_moments_μB": {"Mn1": 4.22, "Mn2": 4.16, "Pd": 0.04, "Au1": 0.08, "Au2": 0.09, "Au3": 0.08}, "spin_polarisation_at_fermi_level_percent": 2, "with_spin_orbit": {"sizes_of_spin_moments_μB": {"Mn": 4.17}, "net_spin_moment_μB_per_formula_unit": 13.38}, "without_it_on_the_same_k_points": {"sizes_of_spin_moments_μB": {"Mn": 4.18}, "net_spin_moment_μB_per_formula_unit": 13.43}, "list_of_orders": [{"order": "parallel spins", "energy_meV_per_magnetic_atom": 0}, {"order": "spins opposed in none of the Mn1–Mn2 pairs at 3.32 Å, none at 3.35 Å, none of the Mn2–Mn2 pairs at 3.37 Å and all of the Mn1–Mn2 pairs at 5.52 Å", "energy_meV_per_magnetic_atom": 1.6}, {"order": "spins opposed in half of the Mn1–Mn2 pairs at 3.32 Å, none at 3.35 Å, half of the Mn2–Mn2 pairs at 3.37 Å and none of the Mn1–Mn2 pairs at 5.52 Å", "energy_meV_per_magnetic_atom": 35}, {"order": "spins opposed in all of the Mn1–Mn2 pairs at 3.32 Å, none at 3.35 Å, all of the Mn2–Mn2 pairs at 3.37 Å and none of the Mn1–Mn2 pairs at 5.52 Å", "energy_meV_per_magnetic_atom": 51}]}, "ground_state": {"method": "r²SCAN", "program": "dft", "energy_above_hull_meV_per_atom": 82}, "notes_on_the_results": {"notes": ["By their coarse meshes of k-points, the list's energies can be several meV off.", "The crystal's relaxation began in space group P-1 with 11 atoms in the primitive cell, and ended within 0.03 Å of the higher symmetry of space group C2/m.", "This is the lowest state found from 18 collinear starts. The list's distances and energies, per Mn, are from rougher runs with fewer k-points, on the structure relaxed from parallel spins. With the two compared states relaxed and with the full k-points, the best other state lies 4.9 meV per Mn higher. The list leaves out further states, from +49 up."]}}